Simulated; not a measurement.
{"formula": "Mg2CdTe3", "space_group": "Cc", "property": "point defect", "of": {"defect": "F on Te's site", "site": ["Te", "4a", 0.3733, 0.0853, 0.122]}, "method": {"name": "HSE06 supercell at one k-point, with the atoms held where r²SCAN+rVV10 left them after a search in PBEsol, and corrected for its size", "program": "VASP 6.6.1, with our DFT code for the band gap and the permittivities, and pydefect 0.10.1 for the correction", "known_error": "Twenty donors' levels were 0.13 eV from measured ones on average, but the eight deeper than 0.1 eV were 0.3 off and the worst 1.2."}, "notes": ["Charges from +1 to −3 were calculated, in a supercell of 48 atoms whose images lie 12.1 Å apart. There, at one mean-value k-point, away from Γ, VASP relaxed 20 defect structures with PBEsol, and then, with r²SCAN+rVV10, the best at each charge that the defect held. A relaxation stops, often at its first step in the second functional, once it is predicted to gain under 4 meV more in the first or 8 meV in the second, and that gain is counted. One that runs out of steps may have up to 50 meV left. The size correction (after Kumagai and Oba) uses a static permittivity of 8.1 to 8.2 by axis. Of three sites it is on the one that is lowest at a charge of +1, by 0.44 and 0.49 eV in PBEsol. Its other charges were started only there, and on another site its levels may differ.", "Only the nearest neighbours are listed, so longer bonds may be left out.", "The remaining notes are on the crystal's structure and ground state.", "The gap in r²SCAN+rVV10 is typically 20 to 30% too narrow, by our tests.", "With spin–orbit coupling a gap in r²SCAN+rVV10 is usually too narrow, so it needn't be nearer the real one than the gap without."], "caution": "Some of these results are doubtful; see the notes after them.", "values": {"host_band_gap_eV": 2.71, "stable_charges": null, "transition_levels": [{"charges": "+1/-1", "above_valence_band_eV": null, "below_conduction_band_eV": null}]}, "structure": {"cell": {"a": 7.914, "b": 13.713, "c": 7.921, "beta": 109.45}, "sites": [["Mg", "4a", 0, 0.0831, 0], ["Mg", "4a", 0.0017, 0.2495, 0.5001], ["Cd", "4a", 0.0016, 0.4161, 1.0007], ["Te", "4a", 0.3733, 0.0853, 0.122], ["Te", "4a", 0.3748, 0.2524, 0.6272], ["Te", "4a", 0.3806, 0.4166, 0.1272]], "relaxed_in": "r²SCAN+rVV10", "starting_structure": "a calculated one from the Alexandria database"}, "ground_state": {"method": "r²SCAN+rVV10", "program": "our DFT code", "energy_above_hull_meV_per_atom": 2, "magnetic_order": "none"}, "notes_on_the_results": {"notes": ["VASP then ran HSE06 on five of the defect's structures and on the perfect cell, with the atoms held. Those are the states that were stable in r²SCAN or might become so, and the hybrid hasn't tested any other charge. The valence-band top is the perfect cell's highest level, moved by r²SCAN's step from its k-point to the true top, and the gap of 2.7 eV is HSE06's by our DFT code. These values leave out spin–orbit coupling, which narrows the ground state's gap by 0.26 eV.", "As the Fermi level rises through the gap, the defect's charge seems to go from +1 to −1. (+1/−1) isn't settled: at a charge of 0, the study in r²SCAN, with self-interaction taken out, traps its electron, and the hybrid binds it less than that study does, and by under 0.6 eV if at all, on a structure from that study. Whatever that state's energy, the charges +1 and −1 cross 1.80 eV above the valence-band top and 0.91 eV below the conduction-band bottom, so the donor level is at least that deep. The charge of −1 may not be stable at all, since the state at a charge of 0 may lie lower.", "Counting from the valence-band top, the study from r²SCAN+rVV10's energies, in the same gap, has (+1/−1) at 1.61 eV.", "At a charge of +1, it has 2 Mg at 1.92 Å, where Te had 2 Mg at 2.78 Å and 2 Cd at 2.83 Å (of which 2 Cd are now 4.22 to 4.30 Å away), and lies 1.1 Å off the site, and 2 Cd atoms have moved 0.7 to 0.8 Å away from the defect's site. At a charge of −1, it has 2 Mg at 1.90 Å, where Te had 2 Mg at 2.78 Å and 2 Cd at 2.83 Å (of which 2 Cd are now 3.41 to 3.51 Å away), and lies 1.5 Å off the site, and 2 Cd atoms have moved 0.8 to 1.0 Å towards the defect's site.", "These further numbers aren't settled. A state at a charge of 0 isn't counted, since a carrier is bound less than in r²SCAN with its self-interaction taken out. If it is counted, then by HSE06's own states, at +1, 0, −1 and −2, the metastable (+1/0) lies 0.46 eV below the conduction-band bottom.", "HSE06 often makes so wide a gap too narrow, by a few tenths of an eV or, in the widest, by over 2 eV, so levels may lie further from one edge or both than is given, and one just inside the true gap may be missed."]}, "run_times": {"this_property": ["Our DFT code, r²SCAN single point, 2 runs (12 atoms): 36 s (3×3×3 k-mesh) and 56 s (96 k-points) on 4 vCPUs (Intel Xeon Platinum 8488C).", "Our DFT code, r²SCAN single point with band energies, 3 runs (12 atoms): from 12 s (3×3×3 k-mesh, bands at 5 k-points) to 37 s (3×3×3 k-mesh, bands at 80 k-points) on 4 vCPUs (AMD EPYC), summing to 81 s.", "Our DFT code, HSE06 single point with band energies (12 atoms, 3×3×3 k-mesh, bands at 1 k-point): 86 s on 16 vCPUs (AMD EPYC).", "Our DFT code, r²SCAN DFPT Γ-point phonons, permittivity and Born charges with their ground state (12 atoms, 36 k-points, further k-points of its own for the field's response): 77 s on 16 vCPUs (AMD EPYC).", "pydefect, finite-size charge corrections, 28 runs: 1 to 3 s each on 4 vCPUs, summing to 71 s.", "Its runs, timed or not, include those on the perfect crystal, and the semilocal search for the defect's structures."]}}